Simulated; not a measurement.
{"formula": "Al3O4F", "space_group": "Cc", "property": "lattice thermal conductivity", "of": {"temperature_K": 600}, "method": {"name": "the phonons' Boltzmann equation with three-phonon, four-phonon and isotope scattering, and wave-like tunnelling between branches, on forces from r²SCAN", "program": "The DFT code, phono3py 4.13 and FourPhonon 1.3, with our own scripts for the force constants", "known_error": "In our test of r²SCAN near 300 K on 44 crystals that are bonded in three dimensions, it lay typically 13% above single crystals' measured values and 50% above polycrystals', and one in ten was off by a factor of 2."}, "notes": ["The crystal is taken as perfectly ordered, and any mixing of its elements on one kind of site, as in a solid solution, would usually lower the conductivity, and greatly if their masses differ widely.", "The conductivity is a mean over directions, for the perfect lattice as it is at 0 K, whether or not that survives to this temperature.", "The force constants were fitted to the forces in 142 randomly displaced supercells, with Born charges found by perturbation theory with r²SCAN.", "The strongest bonds set the cubic forces' share, which says little of a loosely held atom.", "The carriers' medians are weighted by the heat that each mode carries, and that of the free path needn't be the product of the other two. These medians follow whichever modes still carry the heat, so more scattering can raise them.", "Branches are counted from the lowest at each wavevector.", "The phonons' mesh has 450 wavevectors, and a listed mode's share of the heat is that of all its equivalent wavevectors together. The modes nearest Γ also stand for the longer waves that the mesh misses, so their shares, and those of the lowest frequencies, depend on the mesh.", "Tunnelling between branches is in the conductivity, and is left out of the shares of the heat and of the medians.", "An element's sites are numbered in the order in which the structure lists them.", "Wavevectors q are in the reciprocal axes of the conventional cell.", "The remaining notes are on the crystal's structure and ground state.", "The gap in r²SCAN is typically 20 to 30% too narrow, by our tests."], "values": {"conductivity_W_per_m_K": 6.2, "conductivity_by_axis_W_per_m_K": {"a": 5.6, "b": 6.5, "c": 6.7}, "principal_conductivities_W_per_m_K": [5.4, 6.5, 6.7], "isotopically_pure_conductivity_W_per_m_K": 6.2, "conductivity_in_100_nm_grains_W_per_m_K": 5.3, "conductivity_by_axis_within_one_100_nm_grain_W_per_m_K": {"a": 4.6, "b": 5.8, "c": 5.8}, "frequency_below_which_heat_is_carried_in_100_nm_grains_cm-1": {"50%": 149, "90%": 435}, "percent_of_heat_by_the_lowest_three_branches_in_100_nm_grains": 71, "lattice_thermal_diffusivity_mm2_per_s": 1.5, "isochoric_heat_capacity_MJ_per_m3_K": 4.11, "heat_carriers": {"median_free_path_nm": 11, "median_speed_km_per_s": 5.2, "median_lifetime_ps": 1.9, "percent_of_heat_capacity_that_carries_half_the_heat": 0.89}, "frequency_below_which_heat_is_carried_cm-1": {"50%": 131, "90%": 393}, "percent_of_heat_by_frequency_cm-1": {"0 to 100": 31, "100 to 200": 43, "200 to 300": 10, "300 to 400": 6, "400 to 500": 3, "500 to 600": 3, "over 600": 4}, "percent_of_heat_by_branch": {"1": 27, "2": 26, "3": 22, "4": 3, "5": 3, "6": 1, "7 to 48": 17}, "modes_that_carry_the_most_heat": [{"branch": 1, "at": "q = (1/5, 0, 0)", "equivalent_wavevectors": 2, "frequency_cm-1": 39, "speed_km_per_s": 5.2, "lifetime_ps": 35, "percent_of_heat": 3.8}, {"branch": 3, "at": "q = (0, 1/9, 0)", "equivalent_wavevectors": 2, "frequency_cm-1": 83, "speed_km_per_s": 10, "lifetime_ps": 5.3, "percent_of_heat": 2.5}, {"branch": 1, "at": "q = (1/5, 0, −1/5)", "equivalent_wavevectors": 2, "frequency_cm-1": 58, "speed_km_per_s": 5.5, "lifetime_ps": 15, "percent_of_heat": 2.5}, {"branch": 1, "at": "q = (1/5, 1/9, 0)", "equivalent_wavevectors": 4, "frequency_cm-1": 60, "speed_km_per_s": 5.5, "lifetime_ps": 9.0, "percent_of_heat": 2.1}, {"branch": 3, "at": "q = (1/5, 0, −1/5)", "equivalent_wavevectors": 2, "frequency_cm-1": 107, "speed_km_per_s": 9.8, "lifetime_ps": 3.5, "percent_of_heat": 1.9}, {"branch": 3, "at": "q = (0, 0, 1/5)", "equivalent_wavevectors": 2, "frequency_cm-1": 108, "speed_km_per_s": 9.8, "lifetime_ps": 3.4, "percent_of_heat": 1.8}, {"branch": 3, "at": "q = (1/5, 1/9, −1/5)", "equivalent_wavevectors": 4, "frequency_cm-1": 128, "speed_km_per_s": 9.2, "lifetime_ps": 2.4, "percent_of_heat": 1.8}, {"branch": 2, "at": "q = (1/5, 1/9, −1/5)", "equivalent_wavevectors": 4, "frequency_cm-1": 84, "speed_km_per_s": 6.3, "lifetime_ps": 4.7, "percent_of_heat": 1.6}], "heat_capacity_weighted_anharmonic_linewidth_percent_of_frequency": 2.5, "cubic_forces_at_classical_thermal_displacements_percent_of_harmonic": 15, "four_phonon_percent_of_heat_carrying_phonons_scattering": 10, "tunnelling_percent_of_conductivity": 21}, "structure": {"cell": {"a": 9.597, "b": 4.775, "c": 6.665, "beta": 110.49}, "sites": [["Al", "4a", 0, 0.006, 0], ["Al", "4a", 0.1029, 0.489, 0.2036], ["Al", "4a", 0.3559, 0.0183, 0.2694], ["O", "4a", 0.0619, 0.3396, 0.4364], ["O", "4a", 0.1775, 0.1646, 0.1465], ["O", "4a", 0.3996, 0.1667, 0.5461], ["O", "4a", 0.4828, 0.3096, 0.2388], ["F", "4a", 0.287, 0.3383, 0.8327]], "relaxed_in": "r²SCAN", "starting_structure": "a calculated one from the Alexandria database"}, "ground_state": {"method": "r²SCAN", "program": "dft", "energy_above_hull_meV_per_atom": 74, "magnetic_order": "none"}, "notes_on_the_results": {"notes": ["The direction of the lowest principal value lies 5° from the normal to b and c.", "The conductivity would be 10% higher without four-phonon scattering, and unchanged in the relaxation-time approximation.", "Our own correction for the longest sound waves, which phono3py's mesh samples poorly, gives 11% of the conductivity.", "The grains' walls are taken to scatter every phonon. The conductivity in grains includes 1.3 W/(m K) of tunnelling, which was calculated again with the walls' scattering added to the modes' widths. The values by axis within one grain include tunnelling.", "Tunnelling isn't calculated again for the mean values without four-phonon scattering and with one isotope of each element, but is held at 1.3 W/(m K).", "By the fitted force constants, the lowest optical mode at Γ is 215 cm⁻¹, moving the atoms mostly along a, with 60% of its kinetic energy on Al (27% on Al3 and 19% on Al1), 20% on O (10% on O2) and 19% on F; and the lowest mode of the waves that double the cell, at q = (0, 0, 1/2), is 133 cm⁻¹, with 54% of its kinetic energy on Al (19% on Al3 and 18% on Al2), 33% on O and 12% on F. A mode can be low because its atoms are heavy, so these shares needn't show which atom is held most loosely.", "A separate calculation of its harmonic spectrum, by frozen waves, found no imaginary mode at its own wavevectors."]}, "run_times": {"this_property": ["Drawing of randomly displaced supercells: 3 s on 4 vCPUs (Intel Xeon).", "r²SCAN single point, 70 runs: from 7 s (48 atoms, 6 k-points) to 18 s (48 atoms, 12 k-points) on 4 vCPUs, summing to 16 min.", "r²SCAN single point, 76 runs: from 5 s (64 atoms, 2×2×2 k-mesh) to 18 s (80 atoms, 2×2×2 k-mesh) on 16 vCPUs, summing to 9.0 min.", "r²SCAN DFPT permittivity and Born charges with their ground state (16 atoms, 72 k-points, further k-points of its own for the field's response): 11 s on 16 vCPUs (AMD EPYC).", "phono3py and FourPhonon, phonon Boltzmann transport with three-phonon scattering and randomly sampled four-phonon processes, after a fit of force constants to given forces (16 atoms, 450 three-phonon q-points): 9.4 min on 16 vCPUs (AMD EPYC).", "Together these used 6.0 vCPU-hours."]}}